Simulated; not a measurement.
{"formula": "CaCoIn4", "space_group": "Cmcm", "property": "relaxed structure and formation energy", "method": {"name": "r²SCAN", "program": "dft", "known_error": "On magnetic metals in our tests, it missed measured formation enthalpies by 0.08 eV per atom and volumes by 2% on average. Its competing phases and elements may have used any of our builds. Put on one zero, their energies agreed within 0.13 meV per atom in nine of ten, but about one magnetic run in fifty ended in another state."}, "notes": ["A learned potential took the relaxation's first steps, and DFT finished it. No distortion of lower symmetry was looked for, except any that an order of spins or orbitals brings, so the crystal may be unstable against one.", "The hull is built from a list of measured and predicted phases of these elements, in the same method. Most of those were relaxed by a learned potential and then loosely by DFT, which in a few left the potential's cell as it was.", "In our tests the cohesive energies of 22 transition metals missed by 0.4 eV per atom on average, and a compound carries its elements' errors in proportion.", "The states at the Fermi level are averaged over about 0.1 eV.", "A label such as In1 counts that element's sites, in the structure's order.", "r²SCAN puts the magnetic metals Cr, Fe and Co too low in energy beside many of their compounds, so one that has been made can seem unstable, most of all where that element is among its competing phases. In our tests, the formation energies of CoSb, Co₂P, Zr₂Co, HfCo₂, FeGe, FeSi and Cr₃Si lay about 0.1 to 0.2 eV per atom above measured ones, but those of Pt's alloys with Cr or Fe (CrPt₃, FePt, FePt₃ and Fe₃Pt) lay about as far below.", "r²SCAN can give a metal moments that are too large, or that the real one lacks, and can choose the wrong order."], "structure": {"cell": {"a": 4.372, "b": 16.829, "c": 7.444}, "sites": [["Ca", "4c", 0, 0.3739, 0.25], ["Co", "4c", 0, 0.7264, 0.25], ["In", "4a", 0, 0, 0], ["In", "4c", 0, 0.5713, 0.25], ["In", "8f", 0, 0.1864, 0.0477]], "relaxed_in": "r²SCAN", "before_relaxation": {"source": "a calculated one from the Alexandria database", "space_group": "Cmcm", "cell": {"a": 4.424, "b": 17.041, "c": 7.292}, "sites": [["Ca", "4c", 0, 0.3747, 0.25], ["Co", "4c", 0, 0.7253, 0.25], ["In", "4a", 0, 0, 0], ["In", "4c", 0, 0.5742, 0.25], ["In", "8f", 0, 0.1884, 0.0462]]}}, "values": {"formation_energy_eV_per_atom": -0.234, "energy_above_hull_meV_per_atom": 68, "cohesive_energy_eV_per_atom": 2.97, "band_gap_eV": 0.0, "states_at_fermi_level_per_eV_per_atom": 0.44, "unenhanced_sommerfeld_coefficient_mJ_per_K2_per_mol_of_atoms": 1.04, "density_g_per_cm3": 6.77, "volume_Å3_per_atom": 22.82, "magnetic_order": "antiferromagnetic", "kind_of_order_is_decided_in_this_method": true, "net_moment_μB_per_formula_unit": 0.0, "dimensions_of_bonding": 3, "is_polar": false, "nearest_neighbours_Å": {"Co–In": 2.61, "In–In": 3.01, "Ca–In": 3.27}, "neighbours": {"Ca": "13 In at 3.27 to 3.83 Å and 2 Co at 3.31 Å", "Co": "7 In (1 at 2.61, 2 at 2.66 and 4 at 2.74 Å) and 2 Ca at 3.31 Å", "In1": "8 In (4 at 3.11, 2 at 3.16 and 2 at 3.72 Å) and 4 Ca at 3.57 Å [distorted cuboctahedron]", "In2": "1 Co at 2.61 Å, 8 In (4 at 3.11 and 4 at 3.29 Å) and 3 Ca (1 at 3.32 and 2 at 3.83 Å)", "In3": "3 Co (1 at 2.66 and 2 at 2.74 Å), 6 In at 3.01 to 3.29 Å and 3 Ca (2 at 3.27 and 1 at 3.50 Å)"}, "lowest_mixture_of_other_formulas": [{"formula": "CaIn2", "space_group": "P6_3/mmc", "share_of_atoms": 0.5, "formation_energy_eV_per_atom": -0.594, "structure_is_from": "the Materials Project"}, {"formula": "CoIn3", "space_group": "P4_2/mnm", "share_of_atoms": 0.444, "formation_energy_eV_per_atom": -0.011, "structure_is_from": "the Materials Project"}, {"formula": "Co", "share_of_atoms": 0.056}], "energy_above_that_mixture_meV_per_atom": 68}, "notes_on_the_results": {"notes": ["The formation energy is relative to fcc Ca, ferromagnetic fcc Co (lower in r²SCAN than its usual form) and tetragonal In.", "Another structure of this formula, one built by analogy with a form of CaRhIn₄, in space group Pmma, lies 10 meV per atom below the crystal. That structure has a formation energy of −0.243 eV per atom and 22.2 Å³ per atom, and is listed with 12 atoms in its primitive cell. On its own mesh of k-points, that structure's gap is zero in r²SCAN."]}, "run_times": {"relaxation_and_ground_state": ["The learned potential PET-OMat, first guess at the structure, which DFT may not use (12 atoms): 9 s on 4 vCPUs (AMD EPYC).", "r²SCAN single point, 2 runs (12 atoms): 14 s (162 k-points, light settings) and 35 s (40 k-points, spin-polarised) on 4 vCPUs (Intel Xeon).", "r²SCAN single point, 29 runs (spin-polarised): from 9 s (12 atoms, 162 k-points, light settings) to 5.8 min (24 atoms, 180 k-points) on 16 vCPUs, summing to 21 min.", "r²SCAN relaxation, 7 runs (spin-polarised): from 30 s (12 atoms, 160 k-points, 5 steps) to 3.3 min (24 atoms, 180 k-points, 4 steps) on 16 vCPUs, summing to 11 min.", "r²SCAN single point with band energies (24 atoms, 160 k-points, bands at 110 k-points, spin-polarised): 3.0 min on 16 vCPUs (Intel Xeon).", "Together these used 9.6 vCPU-hours."]}}